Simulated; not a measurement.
{"formula": "BaMg2Ga2N4", "space_group": "Cm", "property": "electronic permittivity and Born charges", "method": {"name": "HSE06 perturbation theory, with the ions held, on the structure from r²SCAN", "program": "dft", "known_error": "In our tests of HSE06 on 19 crystals without moments, the electronic permittivity was typically 2% from the measured one, and at worst 35% too low."}, "notes": ["The indices and the reflectance, at normal incidence, hold well below the gap and above the vibrations, and the polarisability is by Clausius and Mossotti's relation. A single permittivity is a mean over directions, and the single index and the reflectance follow from the mean electronic permittivity. The principal indices are listed lowest first, and the birefringence is their spread.", "Tensors have x along a and y in the plane of a and b, and a Born tensor is that of the atom at its site's listed position, with a row for each direction of the field. An element's sites are numbered in the structure's order.", "The structure's stability wasn't tested in HSE06.", "The remaining notes are on the crystal's structure and ground state.", "The gap in r²SCAN is typically 20 to 30% too narrow, by our tests."], "structure": {"cell": {"a": 11.835, "b": 3.412, "c": 8.397, "beta": 134.81}, "sites": [["Ba", "2a", 0, 0, 0], ["Mg", "2a", 0.1766, 0, 0.5504], ["Mg", "2a", 0.636, 0, 0.8142], ["Ga", "2a", 0.3692, 0, 0.1799], ["Ga", "2a", 0.813, 0, 0.4547], ["N", "2a", 0.2498, 0, 0.8574], ["N", "2a", 0.3962, 0, 0.6272], ["N", "2a", 0.5958, 0, 0.3595], ["N", "2a", 0.7859, 0, 0.1969]], "relaxed_in": "r²SCAN", "starting_structure": "a calculated one, made by putting other elements into a structure from the Materials Project or the Crystallography Open Database and relaxing it with the learned potential PET-OMat"}, "values": {"electronic_permittivity": 5.48, "refractive_index": 2.34, "principal_refractive_indices": [2.322, 2.34, 2.364], "birefringence": 0.042, "reflectance_below_the_gap": 0.161, "electronic_polarisability_Å3_per_formula_unit": 17.2, "electronic_permittivity_tensor": [[5.59, 0, 0], [0, 5.48, 0], [0, 0, 5.39]], "born_charges_e": [{"site": "Ba", "mean": 2.89, "tensor": [[2.91, 0, 0.03], [0, 2.87, 0], [-0.07, 0, 2.9]]}, {"site": "Mg1", "mean": 1.77, "tensor": [[1.72, 0, -0.04], [0, 1.62, 0], [-0.25, 0, 1.99]]}, {"site": "Mg2", "mean": 1.8, "tensor": [[1.74, 0, 0.02], [0, 1.65, 0], [0.22, 0, 2.01]]}, {"site": "Ga1", "mean": 2.59, "tensor": [[2.62, 0, 0.24], [0, 2.75, 0], [-0.01, 0, 2.41]]}, {"site": "Ga2", "mean": 2.67, "tensor": [[2.95, 0, -0.22], [0, 2.84, 0], [0.1, 0, 2.22]]}, {"site": "N1", "mean": -2.86, "tensor": [[-2.77, 0, 0.13], [0, -2.61, 0], [0.22, 0, -3.18]]}, {"site": "N2", "mean": -2.93, "tensor": [[-2.5, 0, -0.05], [0, -3.44, 0], [-0.09, 0, -2.85]]}, {"site": "N3", "mean": -2.94, "tensor": [[-3.51, 0, -0.54], [0, -2.42, 0], [-0.46, 0, -2.89]]}, {"site": "N4", "mean": -3.01, "tensor": [[-3.15, 0, 0.41], [0, -3.27, 0], [0.34, 0, -2.6]]}]}, "ground_state": {"method": "r²SCAN", "program": "dft", "energy_above_hull_meV_per_atom": 0, "magnetic_order": "none"}, "run_times": {"this_property": ["HSE06 single point (9 atoms, 45 k-points): 12 s on 16 vCPUs (AMD EPYC).", "HSE06 DFPT permittivity and Born charges with their ground state (9 atoms, 45 k-points, further k-points of its own for the field's response): 59 s on 16 vCPUs (AMD EPYC).", "Together these used 19 vCPU-minutes."]}}